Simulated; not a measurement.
{"formula": "Rb2Se2", "space_group": "P-62m", "property": "point defect", "of": {"defect": "P on Se's site", "site": ["Se", "2e", 0, 0, 0.3045]}, "method": {"name": "DD-RSH-CAM supercell at one k-point, with the atoms held where r²SCAN+rVV10 left them after a search in PBEsol, and corrected for its size", "program": "VASP 6.6.1, with our DFT code for the band gap and the permittivities, our DFT code for the search for higher spins, and pydefect 0.10.1 for the correction", "known_error": "Four deep acceptors' levels were 0.4 to 1.2 eV deeper than measured."}, "notes": ["Charges from +1 to −1 were calculated, in a supercell of 48 atoms whose images lie 11.1 Å apart. There, at one mean-value k-point, away from Γ, VASP relaxed 14 defect structures with PBEsol, and then, with r²SCAN+rVV10, the best at each charge that the defect held. A relaxation stops, often at its first step in the second functional, once it is predicted to gain under 4 meV more in the first or 8 meV in the second, and that gain is counted. One that runs out of steps may have up to 50 meV left. The size correction (after Kumagai and Oba) uses a static permittivity of 4.7 to 6.8 by axis. Of two sites it is on the one that is lowest at a charge of −1, by 0.00 eV in PBEsol. Its other charges were started only there, and on another site its levels may differ.", "The remaining notes are on the crystal's structure and ground state.", "A real form can lie above another if it is made at high pressure or temperature. DFT can also misrank two forms, as r²SCAN puts rutile above anatase, and hcp Co above bcc.", "The gap in r²SCAN+rVV10 is typically 20 to 30% too narrow, by our tests."], "caution": "Some of these results are doubtful; see the notes after them.", "structure": {"cell": {"a": 9.272, "c": 6.145}, "sites": [["Rb", "3f", 0.3134, 0, 0], ["Rb", "3g", 0.6479, 0, 0.5], ["Se", "2e", 0, 0, 0.3045], ["Se", "4h", "1/3", "2/3", 0.1969]], "relaxed_in": "r²SCAN+rVV10", "starting_structure": "a calculated one from the Materials Project"}, "values": {"host_band_gap_eV": 3.23, "stable_charges": [1, 0, -1], "transition_levels": [{"charges": "+1/0", "above_valence_band_eV": 1.42, "below_conduction_band_eV": 1.8}, {"charges": "0/-1", "above_valence_band_eV": null, "below_conduction_band_eV": null}]}, "ground_state": {"method": "r²SCAN+rVV10", "program": "our DFT code", "energy_above_hull_meV_per_atom": 14, "magnetic_order": "none"}, "notes_on_the_results": {"notes": ["VASP then ran DD-RSH-CAM on three of the defect's structures and on the perfect cell, with the atoms held. Those are the states that were stable in r²SCAN or might become so, and the hybrid hasn't tested any other charge. The valence-band top is the perfect cell's highest level, moved by r²SCAN's step from its k-point to the true top, and the gap of 3.2 eV is DD-RSH-CAM's by our DFT code. DD-RSH-CAM's share of exact exchange falls from 100% at short range to 30% at long range, which is the inverse of the crystal's electronic permittivity, and is half way between at 0.4 Å.", "As the Fermi level rises through the gap, the defect's charge goes from +1 to 0, then −1. (+1/0) lies 1.42 eV above the valence-band top and 1.80 eV below the conduction-band bottom.", "At a charge of −1, it has 2 Se at 2.33 Å, where Se had 1 Se at 2.40 Å, and lies 0.9 Å off the site, and 2 Se atoms have moved 1.2 Å towards the defect's site. At a charge of 0, with one unpaired electron and 56% of the atoms' spin on one P, it has 2 Se at 2.24 Å, where Se had 1 Se at 2.40 Å, and lies 0.9 Å off the site, and 2 Se atoms have moved 1.3 Å towards the defect's site. At a charge of +1, with two unpaired electrons and 92% of the atoms' spin on one P and one Se, it has 1 Se at 2.17 Å, where Se had 1 Se at 2.40 Å.", "Where a closed shell's last filled and first empty orbitals lay close in energy and were at least partly localised, our DFT code relaxed it in r²SCAN+rVV10 both without spin and as a triplet. For the charge of −1, where they lay 0.26 eV apart, the triplet lies 0.08 eV higher than the closed shell. So the spin at −1 is unsure in r²SCAN+rVV10. Our DFT code then ran DD-RSH-CAM on both spins, each held at its own structure in r²SCAN+rVV10. In DD-RSH-CAM the triplet at −1 is 0.36 eV higher than the closed shell. No state with opposed spins and no net moment was sought.", "At a charge of 0, DD-RSH-CAM leaves a force of 1.4 eV/Å, net of any in the perfect cell, on an atom, so that state might gain up to some tenths of an eV by relaxing.", "Each charge's spin was chosen at a k-point that splits degenerate levels, and in PBEsol unless another came close there or a triplet was run as above, so a higher one may be the true one. Only the nearest neighbours are listed, so longer bonds may be left out.", "In r²SCAN another spin lay about as low at a charge of +1. The hybrid wasn't run with that spin, so such a charge may be more stable than it seems here.", "In the study in r²SCAN, the last hole at a charge of +1 is bound hardly more deeply, if at all, than one that traps itself in the perfect crystal, which gains 0.23 eV with its self-interaction avoided. So it may belong or pass to the host, and that charge may not be stable.", "At one or more charges, the potentials at the distant atoms, on which the correction for the supercell's size is aligned, disagree among themselves. So that correction is unusually uncertain there, and the values that it's likeliest to spoil aren't given.", "The remaining notes are on the crystal's structure and ground state.", "The crystal lies 14 meV per atom above another structure of this formula, one built by analogy with a form of RbTe, in space group Pbam."]}, "run_times": {"this_property": ["Our DFT code, r²SCAN DFPT permittivity and Born charges with their ground state (12 atoms, 80 k-points, further k-points of its own for the field's response): 41 s on 16 vCPUs (AMD EPYC).", "Our DFT code, RPA@r²SCAN dielectric matrix at one q-point with its ground state (12 atoms, 2 k-points, 1,909 empty bands, 150 eV screening cutoff): 55 s on 16 vCPUs (AMD EPYC).", "Our DFT code, DD-RSH-CAM single point (12 atoms, 45 k-points): 96 s on 16 vCPUs (AMD EPYC).", "Our DFT code, DD-RSH-CAM's screened stand-in single point with band energies (12 atoms, 45 k-points, bands at 1 k-point): 86 s on 16 vCPUs (AMD EPYC).", "Our DFT code, r²SCAN single point, 2 runs (12 atoms): 17 s (36 k-points) and 27 s (96 k-points) on 4 vCPUs (AMD EPYC).", "Our DFT code, r²SCAN single point with band energies (12 atoms, 36 k-points, bands at 44 k-points): 20 s on 16 vCPUs (AMD EPYC).", "Our DFT code, r²SCAN single point with band energies, 2 runs (12 atoms, 36 k-points): 22 s (bands at 6 k-points) and 25 s (bands at 12 k-points) on 4 vCPUs (AMD EPYC).", "Our DFT code, HSE06 single point with band energies (12 atoms, 45 k-points, bands at 1 k-point): 81 s on 16 vCPUs (AMD EPYC).", "Our DFT code, r²SCAN single point with band energies (12 atoms, 80 k-points, bands at 4 k-points): 17 s on 4 vCPUs (AMD EPYC).", "Our DFT code, r²SCAN DFPT Γ-point phonons, permittivity and Born charges with their ground state (12 atoms, 45 k-points, further k-points of its own for the field's response): 79 s on 16 vCPUs (AMD EPYC).", "pydefect, finite-size charge corrections, 18 runs: 2 to 4 s each on 4 vCPUs, summing to 45 s.", "Our DFT code, r²SCAN+rVV10 relaxation of a supercell's atoms, to compare its spins, 2 runs (48 atoms, 1 k-point): 2.1 min (2 steps) and 28 min (spin-polarised, 15 steps) on 4 vCPUs (Intel Xeon).", "Our DFT code, DD-RSH-CAM single point of a supercell, to compare its spins, 2 runs (48 atoms, 1 k-point): 5.2 min and 11 min (spin-polarised) on 4 vCPUs (Intel Xeon).", "Its runs, timed or not, include those on the perfect crystal, and the semilocal search for the defect's structures."]}}